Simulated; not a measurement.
{"formula": "SrIr4Bi12", "space_group": "Im-3", "property": "orbital make-up of the electronic states", "method": {"name": "r²SCAN+rVV10, with Löwdin's projections of the states", "program": "our DFT code", "known_error": "In our tests on 61 crystals, our DFT code and VASP agreed within 0.05 eV on a centre and 1 point on a share nine times in ten, but another choice of orbitals often changes a share by 10 to 60% of itself, and typically moves a centre by 0.1 eV, or by 0.3 for an early metal's d and 0.7 for a metal's p."}, "notes": ["Our DFT code projects the states on free atoms' orbitals, made orthogonal by Löwdin's method, and our own script averages over energy, so counts and shares are approximate.", "A shell's centre is the mean energy of the middle 80% of its filled states, over all its element's atoms, and its marks are the means around their 10% and 90% points. Its count includes its share of the bonds, so a formally empty shell has one too.", "Energies are from the Fermi level, and states are counted down to −12 eV, or −17 for Bi 6s and Bi 6p. A shell may have gaps between its marks, so its centre is a mean and needn't be a level. Weight in a distant band can pull a mark far out, and the centre too.", "Densities of states are of both spins, and are converged to about 5%, except beside narrow peaks and in dips. Those at the Fermi level are averaged over about 0.1 eV, so beside a steep edge they take in its tail.", "The rest of the states lies in shells that aren't named, such as most elements' outer s, or in no orbital, as between the atoms. Most metals' empty p shells aren't projected on, so their neighbours' counts and shares take in part of that weight.", "The empty d shell of Sr is projected on for the shares, and not for the counts.", "The d shell of Sr is wide enough to take in part of the neighbours' states, so its weight at the Fermi level can be too high.", "These states are calculated without spin–orbit coupling, which would split Bi 6p and Ir 5d."], "values": {"filled_shells": {"Ir 5d": {"electrons_per_atom": 8.1, "centre_eV": -3.09, "lower_mark_eV": -4.8, "upper_mark_eV": -1.6}, "Bi 6s": {"electrons_per_atom": 1.8, "centre_eV": -11.46, "lower_mark_eV": -13.0, "upper_mark_eV": -7.2}, "Bi 6p": {"electrons_per_atom": 3.2, "centre_eV": -3.41, "lower_mark_eV": -6.8, "upper_mark_eV": -1.3}}, "states_at_the_fermi_level_per_eV_per_atom": 0.31, "mean_states_per_eV_per_atom_in_ranges_from_the_fermi_level": {"−1.5 to 0 eV": 0.37, "−0.3 to 0 eV": 0.24, "0 to 0.3 eV": 0.62, "0 to 1.5 eV": 0.49}, "shares_at_the_fermi_level_percent": {"Bi 6p": 45, "Ir 5d": 32, "Bi 6s": 13, "Sr 4d": 3, "the rest": 7}, "states_at_the_fermi_level_per_eV_per_atom_of_its_element": {"Sr 4d": 0.15, "Ir 5d": 0.43, "Bi 6s": 0.056, "Bi 6p": 0.2}}, "structure": {"cell": {"a": 9.769}, "sites": [["Sr", "2a", 0, 0, 0], ["Ir", "8c", 0.25, 0.25, 0.25], ["Bi", "24g", 0, 0.1583, 0.3367]], "relaxed_in": "r²SCAN+rVV10", "starting_structure": "a calculated one from the Alexandria database"}, "ground_state": {"method": "r²SCAN+rVV10", "program": "our DFT code", "energy_above_hull_meV_per_atom": 7, "magnetic_order": "none"}, "notes_on_the_results": {"notes": ["Within 1.5 eV of the Fermi level the density of states, per eV and atom and averaged over about 0.1 eV, is highest (0.86) at the lower end of that range. Within 1.5 eV of the Fermi level it is lowest (0.017) at −0.65 eV."]}, "run_times": {"this_property": ["Our DFT code, r²SCAN+rVV10 single point with density of states, 2 runs (17 atoms, 5×5×5 k-mesh, 10×10×10 k-mesh for the density of states): 30 to 35 s each on 16 vCPUs (AMD EPYC).", "Of these, the runs added for the analysis of the shells (methods run: r²SCAN+rVV10) used 8.0 vCPU-minutes.", "Of these, the runs added for the analysis of the Fermi level (methods run: r²SCAN+rVV10) used 9.3 vCPU-minutes.", "A calculation may also rest on runs that weren't added for it."]}}